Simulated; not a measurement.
{"series": "Zn in place of Co at the interfaces of CoSi2 (fluorite)", "what_changes": "the other material or the faces that meet", "about": "These values are gathered from the members' own records, and the series may have further members that aren't given here. A pair of members is compared in the methods that have both. The methods disagree on it if two put it in opposite orders, each by more than any stated margin, and it's otherwise too close to tell if one is within that margin. Signs are counted likewise. A percentage is null where the mean size is within the margin. Agreement between methods doesn't show that they're right.", "quantities": [{"quantity": "segregation energy, in eV: the guest's lowest form at the interface less its lowest in the bulk, so negative where it's bound", "methods_and_checks": ["r²SCAN relaxations, from a learned potential's search, with the other methods as single points on those structures, scaled to their own lattices. They're at 0 K, with one guest in a small periodic cell. A guest is kept to its named sort of site, in the bulk too, though it may prefer another. In our tests on 6 cases at interfaces, twice the area moved the lowest segregation energy by 0.04 eV on average (8% of the mean size, and at most 0.11 eV), and the change in the work of separation by 0.07 eV on average (8% of the mean size, and at most 0.18 eV). Harder searches on other potentials found a form over 0.05 eV lower, in the bulk or at the interface, in none of 20 random cases, and on the faces in 4 of 20. None of those tests had a compound wire or SiO2. Too few measurements could be compared to pass or fail our segregation energies at interfaces. Against the only one, a loosely measured enthalpy at Al's interface with Al₂O₃, r²SCAN bound the guest too weakly, by 57% of the measured size."], "members": [{"member": "coincidence interface of Si-terminated CoSi2(111) with β-Si3N4(0001)", "note": "This cell is only 7.5 Å wide, so its energies depend on the coverage. ", "r²SCAN": -0.87, "PBEsol": -0.83, "RPBE": -0.83}, {"member": "coincidence interface of Si-terminated CoSi2(111) with Ta-terminated WC-type TaN(0001)", "r²SCAN": -0.33, "PBEsol": -0.41, "RPBE": -0.47}], "agreement": {"margin": 0.05, "all methods": {"on_each_member's_sign": {"agree": 2, "disagree": 0}, "on_each_pair's_order": {"agree": 1, "disagree": 0}}, "PBEsol against r²SCAN": {"on_each_member's_sign": {"agree": 2, "disagree": 0}, "on_each_pair's_order": {"agree": 1, "disagree": 0}, "mean_difference": -0.02, "mean_absolute_difference_as_percent_of_the_mean_size": 10.0, "mean_absolute_difference_in_changes_between_members_as_percent_of_their_mean_size": 22.2}, "RPBE against r²SCAN": {"on_each_member's_sign": {"agree": 2, "disagree": 0}, "on_each_pair's_order": {"agree": 1, "disagree": 0}, "mean_difference": -0.05, "mean_absolute_difference_as_percent_of_the_mean_size": 15.0, "mean_absolute_difference_in_changes_between_members_as_percent_of_their_mean_size": 33.3}}}]}